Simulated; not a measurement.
{"property": "core-level binding energies and their shifts (XPS)", "surface": "fluorinated monoclinic HfO₂(001), with 7.6 bridging F per nm²", "species": "BF3 (boron trifluoride), adsorbed whole. 2 of its F are each bonded to 1 Hf of the surface; its B is bonded to 1 O of the surface.", "structure_from": "r²SCAN+rVV10 in our DFT code relaxed it, after a search with a learned potential. It's the lowest structure found in which the adsorbate stays whole, and its reactions, which may lead lower, weren't searched for. In that functional it lies at -1.56 eV from the clean slab and the free adsorbate.", "series": ["Core levels after adsorption of the compounds MF3 on fluorinated monoclinic HfO₂(001), with 7.6 bridging F per nm², changing the central atom M", "Core levels after adsorption of BF3 on monoclinic HfO₂(001), changing how the surface is ended"], "slab": "The slab was cut from the bulk crystal, with 4 trilayers, of which the lowest is held. Water was split on it, at places that were sought with the learned potential PET-MAD and ranked in r²SCAN+rVV10, and each OH was then replaced by F. Its back has the same ending, which is held too. Here its cell has 19 F, 56 O, 32 Hf and B in all, on 1.06 nm², which makes 0.95 of the added species per nm². A form in which half of the F have changed places with O is lower by about 0.01 eV for each F. The clean face is metastable, as a rearranged form of a slab of 104 atoms lies about 0.2 eV lower in r²SCAN+rVV10.", "definition": "A binding energy is the energy that takes one electron out of that atom's core shell, with the other electrons relaxed and the nuclei held, as in the main line of an X-ray photoelectron spectrum (XPS). It counts from the clean face's vacuum level, with the substrate's own lines held where they are on the clean face, as spectra are aligned in practice. A measured spectrum counts from the sample's Fermi level, and so lies several eV lower, so it's the distances between the lines here, the substrate's included, that compare with one. A shift is this line less the other, so that a positive one is a higher binding energy. Its initial-state part is the change in the depth of the shell's Kohn–Sham level without a hole, and its final-state part is the rest, which is negative where the hole is better screened. Satellites, multiplets and vibrations are left out.", "method": "Plane-wave PAW DFT in VASP 6.6.1, in r²SCAN, HSE06 and PBEsol, all on that one structure, with a cutoff of 450 eV, real-space projectors, Gaussian smearing of 0.05 eV, the Γ point, and the Coulomb kernel cut off across the vacuum. The PAW files are F, O, Hf_sv_GW and B. Each energy is the difference of two self-consistent total energies, with and without the hole (ΔSCF). The hole is spherical and has no spin, and the rest of the core is frozen. The runs have no spin. The electron leaves the slab. Our own classical correction turns the thin slab, with a hole in every cell, into a thick solid with one hole. It treats the hole as a charge in a layered dielectric (after Komsa and Pasquarello, Phys. Rev. Lett. 110, 095505, 2013), whose permittivity is the slab's own answer to a field in r²SCAN. With a hole the bands' fillings are held, with few or no empty bands, so VASP's warnings of too few bands and of their order are expected. The energy is minimised until a step gains under 3 meV, or for at most 16 steps (twice, if those still gain over 30), in PBEsol from the ground state's orbitals, and then in each other functional from the last one's. That aims at the state which grows out of the ground state, though where the hole pulls an empty level down, electrons can drift into it. Charges are Bader's, from critic2, and count the hole's own. They're only a rough guide to a shift, since a hole makes its atom's basin swell, and the border between two atoms of one element moves easily. So a species' gain of Bader electrons overstates what the hole draws from the slab, most of all where its atom is bonded to the surface. A bond here is a distance within about 0.4 Å of the sum of two covalent radii.", "scale": "The calculation gives only differences, so each functional is made to match one measured line of each element, which no shift depends on: B 1s at 199.98 eV in BCl3 gas (as given by Beach, 1985); F 1s at 694.31 eV in HF gas (as given by Beach, 1985); Hf 4f7/2 at 14.2 eV from the Fermi level in hafnium (as given by the X-Ray Data Booklet), with HSE06 made to match r²SCAN on HfCl4 gas instead; O 1s at 539.9 eV in H2O gas (as given by Ozaki et al., 2016). ", "known_errors": "Our lab check was on OH, water and small molecules on oxides, half of them on TiO₂. r²SCAN missed 14 measured shifts between two lines of one element in one sample by 0.30 eV on average, or 11% of their mean size (HSE06 by 0.31 eV and PBEsol by 0.29 eV), and by 1.1 at most, and had the right sign in 14 of the 14 of 0.2 eV or more. It missed 4 distances between lines of unlike elements by 0.34 eV on average, or 0.16% (HSE06 by 0.26 eV and PBEsol by 0.53 eV), and by 0.5 at most. That met our own marks. It had no case like this one, with such a species on this sort of substrate, so these values' errors may be larger. A transition metal's own line in a compound is less sure: r²SCAN missed 6 measured shifts of Ti, Cr, Fe and Co between gases by 0.45 eV on average, or 18% (HSE06 by 0.30 eV). The scale of Hf is set in a metallic crystal, and carries over to other materials less well. On such scales r²SCAN's binding energies of gases were off from measurements by -0.1 to +0.1 eV for Sn, -1.2 to -0.3 eV for Ti, -1.1 to -0.3 eV for Cr, +0.3 to +0.4 eV for Fe and +0.2 to +0.9 eV for Co (at most 0.3%), and no other element was tested. A distance between such a line and another element's has that error too, and shifts between like compounds should be surer. On the molecules by which we chose the PAW files, r²SCAN's shifts differed on average from those of all-electron PySCF, whose whole core relaxes, by 0.10 eV for B (3%; 5 molecules; 0.12 eV in the final-state part alone), 0.03 eV for F (3%; 8 molecules; 0.01 eV in the final-state part alone), 0.04 eV for Hf (2%; 3 molecules; 0.25 eV in the final-state part alone) and 0.03 eV for O (2%; 8 molecules; 0.05 eV in the final-state part alone). In tests on a few insulators and semiconductors, a line moved by 0.03 eV on average and 0.16 at most with the holes twice as far apart, at the same coverage (21 holes, in PBEsol); by 0.03 eV on average and 0.10 at most with a thicker slab (9 holes, in PBEsol); by 0.01 eV on average and 0.08 at most with a finer k-mesh (15 holes, in PBEsol); by 0.03 eV on average and 0.13 at most with a cutoff of 600 eV and exact projectors (9 holes, in r²SCAN). Between our thin slabs of one compound, the distance of the substrate's own lines from each other varies by up to about 0.4 eV (0.7 in SrTiO₃). No shift of a surface species from a free molecule was checked against measurements, and such a one also has the error of the face's vacuum level. The lines are for this coverage, and include the field of the species in the other cells. In three PBEsol tests outside metals, a quarter of the coverage moved a line by 0.14 to 0.37 eV, or 14 to 27% of the species' change to the vacuum level. A line also depends on its structure: bonds 0.02 Å shorter moved one molecule's Hf 4f by 0.22 eV.", "substrate": {"about": "Its own lines are of a hole on one atom near the clean slab's middle, which is only 5 Å under its outermost atoms, moved by their initial-state shifts to the mean of that element's atoms there.", "binding_energy_eV": {"Hf 4f7/2": {"r²SCAN": 22.56, "HSE06": 22.59, "PBEsol": 22.15}, "O 1s": {"r²SCAN": 536.44, "HSE06": 536.48, "PBEsol": 536.52}}, "standard_deviation_of_those_atoms'_levels_in_r²SCAN_eV": {"Hf": 0.04, "O": 0.17}, "electronic_permittivity_in_the_slab's_middle_in_r²SCAN": 4.2, "change_of_the_vacuum_level_from_the_clean_face's_in_r²SCAN_eV": 0.46}, "lines": [{"line": "B 1s", "atom": "B1", "which_is": "B in BF3, bonded to 3 F, and to O of the surface", "atoms_like_it_with_itself": 1, "bond_lengths_ang": {"F": [1.33, 1.43, 1.47], "surface O": [1.47]}, "height_over_the_clean_face's_outermost_heavy_atom_ang": 1.0, "binding_energy_eV": {"r²SCAN": 200.2, "HSE06": 200.14, "PBEsol": 200.05}, "shifts": [{"from": "free BF3's B bonded to 3 F", "eV": {"r²SCAN": -2.71, "HSE06": -2.71, "PBEsol": -2.69}, "initial-state_part_in_r²SCAN_eV": -0.19, "final-state_part_in_r²SCAN_eV": -2.52}], "in_r²SCAN": {"bader_charge_without_and_with_the_hole_e": [2.46, 2.31], "species'_gain_of_bader_electrons_with_the_hole": 0.48, "correction_for_the_hole's_images_already_included_eV": 3.18}}, {"line": "F 1s", "atom": "F2", "which_is": "F in BF3, bonded to B, and to Hf of the surface", "atoms_like_it_with_itself": 2, "bond_lengths_ang": {"B": [1.43], "surface Hf": [2.3]}, "height_over_the_clean_face's_outermost_heavy_atom_ang": 0.8, "binding_energy_eV": {"r²SCAN": 692.08, "HSE06": 692.06, "PBEsol": 692.02}, "shifts": [{"from": "free BF3's F bonded to B", "eV": {"r²SCAN": -2.72, "HSE06": -2.75, "PBEsol": -2.76}, "initial-state_part_in_r²SCAN_eV": -0.51, "final-state_part_in_r²SCAN_eV": -2.21}], "in_r²SCAN": {"bader_charge_without_and_with_the_hole_e": [-0.81, -0.02], "species'_gain_of_bader_electrons_with_the_hole": 0.17, "range_of_the_like_atoms'_initial-state_shifts_from_this_one_eV": [0.0, 0.22], "correction_for_the_hole's_images_already_included_eV": 3.16}}, {"line": "F 1s", "atom": "F3", "which_is": "F in BF3, bonded to B", "atoms_like_it_with_itself": 1, "bond_lengths_ang": {"B": [1.33]}, "height_over_the_clean_face's_outermost_heavy_atom_ang": 2.2, "binding_energy_eV": {"r²SCAN": 691.99, "HSE06": 691.98, "PBEsol": 691.96}, "shifts": [{"from": "free BF3's F bonded to B", "eV": {"r²SCAN": -2.82, "HSE06": -2.84, "PBEsol": -2.83}, "initial-state_part_in_r²SCAN_eV": -1.32, "final-state_part_in_r²SCAN_eV": -1.5}], "in_r²SCAN": {"bader_charge_without_and_with_the_hole_e": [-0.83, 0.01], "species'_gain_of_bader_electrons_with_the_hole": 0.15, "correction_for_the_hole's_images_already_included_eV": 3.43}}, {"line": "Hf 4f7/2", "atom": "Hf4", "which_is": "surface Hf bonded to 5 O and 2 F, and to F of the species", "atoms_like_it_with_itself": 1, "bond_lengths_ang": {"O": [2.03, 2.14, 2.15, 2.2, 2.3], "F": [2.07, 2.13], "species F": [2.3]}, "height_over_the_clean_face's_outermost_heavy_atom_ang": -1.4, "binding_energy_eV": {"r²SCAN": 23.3, "HSE06": 23.36, "PBEsol": 22.83}, "shifts": [{"from": "the substrate's own line", "eV": {"r²SCAN": 0.74, "HSE06": 0.77, "PBEsol": 0.68}, "initial-state_part_in_r²SCAN_eV": 0.47, "final-state_part_in_r²SCAN_eV": 0.27}], "in_r²SCAN": {"bader_charge_without_and_with_the_hole_e": [2.72, 2.88], "correction_for_the_hole's_images_already_included_eV": 2.82}}, {"line": "O 1s", "atom": "O5", "which_is": "surface O bonded to 2 Hf, and to B of the species", "atoms_like_it_with_itself": 1, "bond_lengths_ang": {"Hf": [2.03, 2.14], "species B": [1.47]}, "height_over_the_clean_face's_outermost_heavy_atom_ang": -0.2, "binding_energy_eV": {"r²SCAN": 537.49, "HSE06": 537.55, "PBEsol": 537.52}, "shifts": [{"from": "the substrate's own line", "eV": {"r²SCAN": 1.06, "HSE06": 1.07, "PBEsol": 1.01}, "initial-state_part_in_r²SCAN_eV": 0.22, "final-state_part_in_r²SCAN_eV": 0.84}], "in_r²SCAN": {"bader_charge_without_and_with_the_hole_e": [-1.41, -0.83], "correction_for_the_hole's_images_already_included_eV": 2.98}}, {"line": "Hf 4f7/2", "atom": "Hf6", "which_is": "surface Hf bonded to 4 O and 2 F, and to F of the species", "atoms_like_it_with_itself": 1, "bond_lengths_ang": {"O": [1.93, 2.05, 2.16, 2.28], "F": [2.09, 2.17], "species F": [2.22]}, "height_over_the_clean_face's_outermost_heavy_atom_ang": -1.0, "binding_energy_eV": {"r²SCAN": 22.86, "HSE06": 22.9, "PBEsol": 22.44}, "shifts": [{"from": "the substrate's own line", "eV": {"r²SCAN": 0.3, "HSE06": 0.31, "PBEsol": 0.29}, "initial-state_part_in_r²SCAN_eV": -0.06, "final-state_part_in_r²SCAN_eV": 0.36}], "in_r²SCAN": {"bader_charge_without_and_with_the_hole_e": [2.69, 2.87], "correction_for_the_hole's_images_already_included_eV": 2.84}}], "agreement_of_the_functionals": {"shifts_whose_sign_they_agree_on": 6, "shifts_whose_sign_they_disagree_on": 0, "their_mean_span": "0.04 eV, or 2% of the shifts' mean size"}, "clean_face's_top_atoms'_binding_energies_in_r²SCAN_eV": ["F bonded to 2 Hf, 0.0 Å deep: 690.91", "Hf bonded to 4 O and 2 F, 1.1 Å deep: 22.73", "O bonded to 2 Hf, 0.2 Å deep: 535.68", "Hf bonded to 5 O and 2 F, 1.4 Å deep: 22.87", "O bonded to 3 Hf, 1.7 Å deep: 536.38", "O bonded to 4 Hf, 2.5 Å deep: 536.84", "F bonded to 2 Hf, 0.6 Å deep: 691.46"], "structure": {"about": "In Å, with z along the outward normal. The atoms with lines are numbered, and the rest of the species and the slab's nearest atoms follow.", "cell_ang": [[10.179, 0.0, 0.0], [0.0, 10.368, 0.0], [0.0, 0.0, 23.0]], "atoms": ["B1 0.00 0.00 0.00", "F2 -0.44 1.35 -0.18", "F3 0.51 -0.28 1.20", "Hf4 0.32 1.49 -2.35", "O5 0.94 -0.16 -1.12", "Hf6 -2.58 -1.07 -1.94", "F -1.26 -0.73 -0.19", "O -3.95 0.04 -1.15", "O -1.33 0.37 -2.71", "Hf 2.43 -1.14 -2.07", "F -0.84 3.12 -1.79", "F -3.60 -2.58 -0.92", "F 1.68 2.46 -1.02", "O -0.42 2.18 -4.25", "O -3.15 -2.57 -3.39", "F -0.89 -2.42 -1.80", "O 1.88 2.60 -3.45", "O -3.65 -0.05 -3.68", "O 1.42 -0.06 -3.64", "F 1.54 -2.65 -0.96", "O 3.73 0.33 -2.61", "Hf -4.67 1.39 -2.33", "Hf -2.08 1.04 -4.62", "Hf 2.51 4.06 -2.10", "F -3.49 2.58 -0.99", "Hf -4.66 -3.75 -2.33", "Hf 0.79 3.60 -5.08", "O 1.94 -2.58 -3.42", "Hf 3.01 1.05 -4.59", "Hf -4.27 -1.57 -5.02"]}, "run_times": ["the ground state of a slab in VASP, in PBEsol and then r²SCAN and then HSE06, with its answer to a field (108 atoms): 1,636 s on 16 vCPUs (AMD EPYC).", "a core hole of a slab in VASP, in PBEsol and then r²SCAN and then HSE06, 6 runs (108 atoms): 1,233 to 1,786 s each on 16 vCPUs (AMD EPYC, Intel Xeon)."]}